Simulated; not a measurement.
{"formula": "Fe2SiO4", "space_group": "Pnma", "property": "relaxed structure and ground state", "method": {"name": "r²SCAN0", "program": "dft", "in_general": "The crystal is relaxed with density functional theory in a plane-wave PAW code, using r²SCAN0, a hybrid of r²SCAN with a quarter of exact exchange, with spin. DFT starts from a learned potential's guess (PET-MAD or PET-OMat) where that lies near the starting structure, and from the starting structure too where the guess goes far. A few collinear magnetic orders are tried wherever a moment survives, and the relaxation keeps the starting symmetry unless such an order lowers it. All this is at 0 K, for perfectly ordered crystals, without zero-point energy, spin–orbit coupling, a Hubbard U or long-range dispersion forces. Here r²SCAN relaxes each crystal first and searches its magnetic orders. r²SCAN0 then relaxes it again on a coarser k-mesh, and its energy is corrected to the usual mesh by the change that r²SCAN shows between the two. In HSE06, where we tested it, that leaves an error of about 2 meV per atom in an insulator, and up to 20 in a metal. Where both functionals give a crystal no moments and a gap of over 0.15 eV, and r²SCAN shows that the coarser mesh displaces its structure, that is corrected in the same way."}, "structure": {"cell": {"a": 10.411, "b": 6.057, "c": 4.801}, "sites": [["Fe", "4a", 0, 0, 0], ["Fe", "4c", 0.2199, 0.25, 0.4851], ["Si", "4c", 0.4026, 0.25, 0.9308], ["O", "4c", 0.0464, 0.25, 0.709], ["O", "4c", 0.4093, 0.25, 0.2674], ["O", "8d", 0.166, 0.5362, 0.2908]], "relaxed_in": "r²SCAN0", "starting_structure": "a measured one from the Crystallography Open Database", "before_relaxation": {"space_group": "Pnma", "cell": {"a": 10.471, "b": 6.086, "c": 4.818}, "sites": [["Fe", "4a", 0, 0, 0], ["Fe", "4c", 0.22, 0.25, 0.4853], ["Si", "4c", 0.4025, 0.25, 0.9292], ["O", "4c", 0.0471, 0.25, 0.7076], ["O", "4c", 0.4072, 0.25, 0.2687], ["O", "8d", 0.1637, 0.5383, 0.2884]]}}, "values": {"volume_Å3_per_atom": 10.81, "density_g_per_cm3": 4.47, "formation_energy_eV_per_atom": -2.418, "band_gap_eV": 4.29, "least_direct_gap_eV": 4.37, "magnetic_order": "antiferromagnetic", "net_spin_moment_μB_per_formula_unit": 0.0, "largest_atomic_spin_moment_μB": 3.52}, "measured": ["Measured at 293 K: a = 10.471 Å, b = 6.086 Å and c = 4.818 Å (Smyth, American Mineralogist 60, 1092, 1975; COD 9000469). The relaxed volume is 1.4% smaller. In the measured cell, the relaxed fractional coordinates put every atom within 0.03 Å of its measured place."], "notes_on_the_results": {"notes": ["Relaxed Fe₂SiO₄: space group Pnma, 28 atoms in the primitive cell, 10.81 Å³ per atom, 4.47 g/cm³", "Neighbours: Fe1 has 6 O (2 at 2.11, 2 at 2.12 and 2 at 2.23 Å) [FeO₆ octahedron, angles 72 to 108°]. Fe2 has 6 O at 2.05 to 2.29 Å [FeO₆ octahedron, uneven bonds, angles 69 to 116°]. Si has 4 O (3 at 1.62 and 1 at 1.64 Å) [SiO₄ tetrahedron, angles 103 to 116°]. O1 has 1 Si at 1.64 Å and 3 Fe (1 at 2.10 and 2 at 2.12 Å). O2 has 1 Si at 1.62 Å and 3 Fe (2 at 2.11 and 1 at 2.23 Å). O3 has 1 Si at 1.62 Å and 3 Fe (1 at 2.05, 1 at 2.23 and 1 at 2.29 Å). The shortest Fe–Si distance is 2.76 Å, Fe–Fe 3.03 Å and Si–Si 3.71 Å.", "Formation energy: −2.418 eV per atom, from ferromagnetic bcc Fe (space group Im-3m), Si (space group Fd-3m) and O₂ molecules.", "Magnetism: antiferromagnetic, with no net moment. Spins are parallel out to 3.29 Å, and opposed in all of the Fe1–Fe2 pairs at 3.60 Å and in all at 3.69 Å. The spins form alternating (001) layers, 2.4 Å apart. The moments within atomic spheres, whose radii are about 0.4 of each atom's shortest bond and so grow with it, are Fe1 ±3.52, Fe2 ±3.48, O1 ±0.04, O2 ±0.09 μB. r²SCAN searched the magnetic orders from 38 collinear starts, and its best with opposed spins was then relaxed in r²SCAN0, as were parallel spins. In r²SCAN0 it lies 11.6 meV per Fe below them. In r²SCAN itself, the best order with opposed spins lies 24 meV per Fe below parallel spins.", "r²SCAN had relaxed the crystal to 10.85 Å³ per atom.", "Band gap (r²SCAN0): 4.29 eV, indirect, from the zone-boundary point k = (0, 0, 0.5) to Γ. The least direct gap is 4.37 eV, at Γ. On this structure r²SCAN's gap is 0.44 eV, from the zone-boundary point k = (0, 0, 0.5) to the zone-boundary point k = (0.5, 0, 0), and its least direct gap is 0.51 eV. Here k is in the reciprocal axes of the conventional cell."]}, "run_times": {"this_calculation": ["The learned potential PET-OMat, first guess at the structure, which DFT may not use (28 atoms): 15 s on 4 vCPUs (AMD EPYC).", "r²SCAN single point, 8 runs (28 atoms): from 13 s (40 k-points, light settings) to 87 s (32 k-points, spin-polarised) on 4 vCPUs, summing to 8.4 min.", "r²SCAN single point, 39 runs (spin-polarised): from 12 s (28 atoms, 40 k-points, light settings) to 89 s (28 atoms, 126 k-points) on 16 vCPUs, summing to 21 min.", "r²SCAN single point (28 atoms, 120 k-points, spin-polarised): 1.8 min on 32 vCPUs (Intel Xeon).", "r²SCAN relaxation, 2 runs (28 atoms, 72 k-points, spin-polarised): 2.5 min (7 steps) and 2.8 min (6 steps) on 16 vCPUs.", "r²SCAN relaxation (28 atoms, 72 k-points, spin-polarised, 9 steps): 9.7 min on 32 vCPUs (AMD EPYC).", "r²SCAN relaxation, with its SCF unconverged (28 atoms, 72 k-points, spin-polarised): 2.0 min on 16 vCPUs (AMD EPYC).", "r²SCAN0 single point, 5 runs (28 atoms, spin-polarised): from 5.8 min (30 k-points) to 16 min (32 k-points) on 16 vCPUs, summing to 51 min.", "PBEsol+U single point, 4 runs (28 atoms, 8 k-points, spin-polarised): 13 to 26 s each on 4 vCPUs (AMD EPYC), summing to 77 s.", "PBEsol+U search for the lowest filling of the orbitals, 2 runs (28 atoms, 8 k-points, spin-polarised, light settings): 40 to 87 s each on 4 vCPUs (AMD EPYC).", "r²SCAN0 relaxation, 3 runs (28 atoms, 32 k-points, spin-polarised): from 35 min (7 steps) to 49 min (5 steps) on 16 vCPUs (AMD EPYC), summing to 2.0 h.", "r²SCAN single point with band energies, 3 runs (28 atoms, 126 k-points, spin-polarised): from 2.1 min (bands at 40 k-points) to 2.3 min (bands at 150 k-points) on 16 vCPUs, summing to 6.7 min.", "r²SCAN0 single point with band energies (28 atoms, 30 k-points, bands at 2 k-points, spin-polarised): 7.4 min on 16 vCPUs (AMD EPYC).", "Together these used 64 vCPU-hours."]}}